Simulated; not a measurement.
{"formula": "Sr3Al2Si4", "space_group": "C2/m", "property": "relaxed structure and formation energy", "method": {"name": "r²SCAN", "program": "dft", "known_error": "On alloys and other crystals with few anions or none in our tests, it missed measured formation enthalpies by 0.05 eV per atom and volumes by 1.5% on average. Its competing phases and elements may have used any of our builds. Put on one zero, their energies agreed within 0.13 meV per atom in nine of ten, but about one magnetic run in fifty ended in another state."}, "notes": ["A learned potential took the relaxation's first steps, and DFT finished it. No distortion of lower symmetry was looked for, except any that an order of spins or orbitals brings, so the crystal may be unstable against one.", "The hull is built from a list of measured and predicted phases of these elements, in the same method. Most of those were relaxed by a learned potential and then loosely by DFT, which in a few left the potential's cell as it was.", "The states at the Fermi level are averaged over about 0.1 eV.", "A label such as Sr1 counts that element's sites, in the structure's order.", "The formation energy is relative to fcc Sr (ferromagnetic in r²SCAN, unlike the real metal; the moments lower that metal by about 8 meV per Sr atom), fcc Al and diamond Si.", "Our list of phases has no other structure of this formula, so none was compared."], "values": {"formation_energy_eV_per_atom": -0.441, "energy_above_hull_meV_per_atom": 11, "cohesive_energy_eV_per_atom": 3.91, "band_gap_eV": 0.0, "states_at_fermi_level_per_eV_per_atom": 0.05, "unenhanced_sommerfeld_coefficient_mJ_per_K2_per_mol_of_atoms": 0.11, "density_g_per_cm3": 3.34, "volume_Å3_per_atom": 23.72, "magnetic_order": "none", "dimensions_of_bonding": 3, "is_polar": false, "nearest_neighbours_Å": {"Al–Si": 2.47, "Si–Si": 2.51, "Sr–Si": 3.07}, "neighbours": {"Sr1": "8 Si (2 at 3.25, 4 at 3.34 and 2 at 3.73 Å), 4 Al at 3.84 Å and 6 Sr (4 at 3.99 and 2 at 4.12 Å)", "Sr2": "7 Si at 3.07 to 3.32 Å, 4 Al (2 at 3.26, 1 at 3.60 and 1 at 3.79 Å) and 3 Sr (1 at 3.38 and 2 at 3.99 Å) [1 more Si at 3.88 Å]", "Al": "4 Si (2 at 2.47, 1 at 2.61 and 1 at 2.64 Å), 3 Sr (2 at 3.26 and 1 at 3.60 Å) and 2 Al at 3.28 Å", "Si1": "3 Al (2 at 2.47 and 1 at 2.64 Å) and 5 Sr (1 at 3.25, 2 at 3.28 and 2 at 3.30 Å) [1 more Sr at 3.88 Å]", "Si2": "2 Si at 2.51 Å, 1 Al at 2.61 Å and 6 Sr at 3.07 to 3.73 Å"}, "lowest_mixture_of_other_formulas": [{"formula": "SrAlSi", "space_group": "P-6m2", "share_of_atoms": 0.667, "formation_energy_eV_per_atom": -0.466, "structure_is_from": "the Materials Project"}, {"formula": "SrSi2", "space_group": "P4_132", "share_of_atoms": 0.333, "formation_energy_eV_per_atom": -0.424, "structure_is_from": "the Materials Project"}], "energy_above_that_mixture_meV_per_atom": 11}, "structure": {"cell": {"a": 12.592, "b": 4.119, "c": 8.744, "beta": 109.75}, "sites": [["Sr", "2a", 0, 0, 0], ["Sr", "4i", 0.3973, 0, 0.3158], ["Al", "4i", 0.2953, 0, 0.6541], ["Si", "4i", 0.1115, 0, 0.3935], ["Si", "4i", 0.281, 0, 0.9449]], "relaxed_in": "r²SCAN", "before_relaxation": {"source": "a calculated one from the Alexandria database", "space_group": "C2/m", "cell": {"a": 12.477, "b": 4.148, "c": 8.765, "beta": 109.3}, "sites": [["Sr", "2a", 0, 0, 0], ["Sr", "4i", 0.3961, 0, 0.3143], ["Al", "4i", 0.296, 0, 0.6543], ["Si", "4i", 0.1101, 0, 0.3941], ["Si", "4i", 0.2802, 0, 0.9446]]}}, "notes_on_the_results": {"notes": ["The relaxed crystal is itself among the listed phases, one built by analogy with a form of Sr₃Al₂Ge₄.", "No moments survive from a start with parallel spins.", "It has no gap, as the valence and conduction bands overlap, by at least 0.27 eV."]}, "run_times": {"relaxation_and_ground_state": ["The learned potential PET-MAD, first guess at the structure, which DFT may not use (9 atoms): 11 s on 4 vCPUs (AMD EPYC).", "r²SCAN single point, 3 runs (9 atoms): from 7 s (144 k-points, light settings) to 11 s (144 k-points, spin-polarised, light settings) on 4 vCPUs (AMD EPYC), summing to 26 s.", "r²SCAN single point (9 atoms, 480 k-points): 9 s on 16 vCPUs (AMD EPYC).", "r²SCAN relaxation, 2 runs (9 atoms): 8 s (120 k-points, 6 steps) and 9 s (200 k-points, 4 steps) on 16 vCPUs (AMD EPYC).", "r²SCAN single point with band energies (9 atoms, 225 k-points, bands at 282 k-points): 12 s on 16 vCPUs (AMD EPYC).", "r²SCAN single point with band energies, 2 runs (9 atoms, 225 k-points): 12 s (bands at 19 k-points) and 13 s (bands at 26 k-points) on 4 vCPUs (AMD EPYC).", "Together these used 14 vCPU-minutes."]}}